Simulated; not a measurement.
{"material": "amorphous Al₅₄Si₂₈Ti₁₈ oxide", "family": "silicate glasses and oxynitrides", "design": {"base": "Al", "second": "Si", "second_percent": 28, "third": "Ti", "third_percent": 18, "fourth": null, "fourth_percent": 0, "nitrogen": 0}, "nominal_atomic_percent": {"Al": 19.78, "O": 63.37, "Si": 10.26, "Ti": 6.59}, "method": "One cell of this glass, which learned potentials quenched from the melt and DFT then relaxed. One cell's values scatter about the glass's. Springs kept the hot anions from pairing. So fast a quench leaves more disorder than a real glass has, and the composition may really crystallise or unmix. VASP then calculated the cells in r²SCAN+rVV10 at one k-point, without spin. A cell counts as relaxed if no force is over 0.15 eV/Å. A learned potential proposes how the ions follow a strain or a field, and directions in which it slides are pinned. That can leave one cell's modulus a fifth too high. The moduli are Voigt's averages, an upper bound. Neighbours are counted within 1.32 times the cation's usual distance to its three nearest anions, and their means are over the cations. The mean bond length averages each kind of bond's median. The formation energy is from the elements' crystals and molecules, whose runs had their own cutoff and k-meshes, with no correction. The electrons' responses are plain r²SCAN's. The spectrum is of independent electrons on a finer mesh, with the empty bands raised by HSE06's shift. Tauc's line is fitted where α is 30,000 to 200,000 per cm, and no gap is given where it ends well below the cells' lowest transitions. The index is at 633 nm, from ε∞ in a finite field, with that spectrum's dispersion.", "check_against_measurements": {"summary": "Against measurements on dense films and bulk glasses of oxides and oxynitrides, this method's mean error, and its root-mean-square error in a change, were: density 1% low and 5% (45 cases); Young's modulus 18% low and 21% (29 cases); index 1% high and 3% (34 cases); dielectric constant κ 3% low and 37% (76 cases); Tauc gap 13% low and 23% (31 cases, and 1 with no value). Over amorphous materials of all sorts, they were 1% high and 2% for 50 bond lengths, and 1% high and 13% for 53 coordination numbers. No formation energy or thermal conductivity was compared.", "properties": {"density": {"bar": "met", "least_change_taken_as_resolved": "12%"}, "Young's modulus": {"bar": "missed, with an error in a change of 21% (23% among films), against a bar of 11% and 64% for predicting no change", "least_change_taken_as_resolved": "26%"}, "refractive index": {"bar": "missed, with an error in a change of 4.1% among films, against a bar of 3.5% and 19% for predicting no change", "least_change_taken_as_resolved": "7%"}, "dielectric constant κ": {"bar": "missed, with an error in a change of 37% (45% among films), against a bar of 15% and 90% for predicting no change", "least_change_taken_as_resolved": "57%"}, "Tauc gap": {"bar": "missed, with an error in a change of 23%, against a bar of 9% and 39% for predicting no change", "least_change_taken_as_resolved": "26%"}, "mean bond length": {"bar": "missed, with an error in a change of 2.7% among films, against a bar of 2% and 22% for predicting no change", "least_change_taken_as_resolved": "4%"}, "mean coordination number": {"bar": "missed, with an error in a change of 13% (15% among films), against a bar of 10% and 69% for predicting no change", "least_change_taken_as_resolved": "17%"}}}, "atoms_in_the_cell": {"Al": 20, "O": 64, "Si": 11, "Ti": 6}, "density_g_per_cm3": 3.026, "mean_coordination": 4.351, "mean_bond_length_angstrom": 1.767, "formation_energy_ev_per_atom": -3.112, "static_dielectric_constant": 8.82, "refractive_index": 1.725, "tauc_gap_ev": 4.711, "electronic_dielectric_constant": 2.908, "hse06_gap_between_levels_at_gamma_ev": 4.686, "failures": ["It gave no elastic constants. They came out unstable, which this method's noise can cause."], "structure_from_the_learned_potential": {"cubic_cell_side_angstrom": 10.605, "positions_angstrom": {"Al": [[5.443, 0.993, 1.918], [8.677, 6.137, 10.166], [4.575, 1.632, 7.673], [0.441, 3.039, 3.58], [9.334, 2.342, 5.658], [9.609, 9.911, 1.541], [8.004, 1.265, 3.597], [6.2, 3.334, 5.508], [8.567, 8.705, 7.877], [3.505, 8.86, 5.234], [5.053, 4.714, 8.08], [4.905, 0.694, 4.751], [3.189, 6.696, 8.048], [7.264, 8.365, 10.568], [9.86, 0.429, 7.735], [3.624, 3.332, 3.232], [0.43, 2.069, 10.576], [8.335, 0.562, 10.246], [3.863, 2.727, 10.449], [0.524, 4.542, 6.598]], "O": [[7.286, 6.672, 0.666], [8.518, 10.412, 8.723], [4.725, 6.397, 1.186], [10.438, 4.716, 3.117], [2.179, 2.348, 9.953], [8.899, 10.17, 3.188], [6.644, 0.149, 4.292], [3.804, 5.446, 6.834], [4.534, 3.099, 8.791], [6.366, 3.95, 7.114], [1.994, 8.779, 6.063], [10.242, 8.325, 4.938], [0.478, 3.096, 1.503], [6.748, 8.032, 4.445], [5.073, 1.732, 0.454], [8.983, 2.259, 7.527], [3.477, 3.838, 1.317], [7.987, 9.771, 0.736], [2.618, 4.682, 3.927], [0.94, 10.367, 3.371], [9.689, 1.878, 3.73], [1.843, 6.563, 0.592], [0.548, 1.175, 8.668], [2.865, 1.408, 7.424], [6.405, 5.856, 3.001], [9.956, 5.654, 0.615], [5.866, 8.733, 9.746], [5.042, 9.915, 1.799], [5.13, 0.127, 8.277], [1.473, 3.645, 7.73], [2.087, 2.196, 3.53], [7.637, 9.472, 6.507], [3.315, 10.466, 4.27], [7.077, 1.747, 2.13], [0.183, 3.333, 5.359], [6.202, 4.204, 0.881], [1.149, 7.141, 3.029], [6.128, 6.185, 8.147], [10.294, 9.21, 7.581], [8.774, 6.723, 3.479], [3.951, 8.249, 7.999], [2.765, 8.601, 1.781], [1.461, 6.813, 7.96], [10.1, 3.285, 9.738], [3.896, 7.27, 4.622], [0.625, 6.047, 5.665], [0.107, 8.65, 1.156], [5.153, 1.893, 6.005], [8.669, 7.108, 7.059], [3.751, 5.54, 9.354], [8.106, 4.768, 9.166], [7.621, 2.146, 10.225], [2.739, 0.527, 1.645], [4.648, 1.792, 3.292], [4.97, 4.099, 4.403], [3.503, 9.746, 10.115], [9.52, 4.636, 7.297], [7.219, 5.513, 5.358], [8.526, 3.737, 1.613], [8.544, 7.774, 9.488], [9.914, 0.619, 5.939], [9.936, 0.754, 0.537], [5.047, 9.638, 5.673], [7.675, 2.518, 4.943]], "Si": [[9.132, 3.596, 8.518], [6.183, 5.746, 1.44], [7.28, 2.958, 0.957], [7.317, 6.554, 4.136], [6.636, 9.382, 5.303], [1.385, 7.791, 1.573], [3.59, 9.797, 1.103], [1.797, 2.179, 8.291], [10.012, 4.36, 1.547], [2.3, 0.598, 3.206], [4.632, 9.372, 8.955]], "Ti": [[10.477, 6.496, 4.035], [3.824, 5.527, 4.949], [3.31, 5.562, 0.508], [7.588, 5.692, 7.253], [10.18, 10.049, 4.517], [0.64, 7.864, 6.73]]}}, "structure_relaxed_by_dft": {"cubic_cell_side_angstrom": 10.583, "positions_angstrom": {"Al": [[5.448, 0.981, 1.919], [8.652, 6.133, 10.157], [4.585, 1.627, 7.665], [0.452, 3.039, 3.576], [9.316, 2.349, 5.644], [9.567, 9.897, 1.548], [7.992, 1.278, 3.59], [6.181, 3.317, 5.504], [8.563, 8.686, 7.867], [3.488, 8.834, 5.236], [5.068, 4.723, 8.064], [4.889, 0.686, 4.742], [3.167, 6.675, 8.03], [7.226, 8.35, 10.552], [9.834, 0.445, 7.72], [3.618, 3.316, 3.217], [0.445, 2.058, 10.561], [8.306, 0.567, 10.222], [3.873, 2.721, 10.428], [0.547, 4.531, 6.592]], "O": [[7.254, 6.66, 0.665], [8.49, 10.392, 8.699], [4.682, 6.395, 1.194], [10.405, 4.703, 3.12], [2.192, 2.345, 9.937], [8.87, 10.162, 3.189], [6.632, 0.163, 4.281], [3.813, 5.442, 6.828], [4.541, 3.099, 8.77], [6.38, 3.962, 7.096], [1.96, 8.71, 6.033], [10.186, 8.275, 4.929], [0.484, 3.088, 1.509], [6.729, 8.028, 4.378], [5.076, 1.714, 0.451], [8.965, 2.255, 7.524], [3.484, 3.823, 1.312], [7.949, 9.76, 0.734], [2.611, 4.675, 3.885], [0.918, 10.329, 3.397], [9.672, 1.887, 3.723], [1.826, 6.562, 0.561], [0.548, 1.184, 8.658], [2.876, 1.386, 7.41], [6.376, 5.816, 2.996], [9.942, 5.662, 0.622], [5.814, 8.676, 9.739], [5.021, 9.89, 1.8], [5.13, 0.124, 8.277], [1.512, 3.643, 7.712], [2.084, 2.188, 3.537], [7.64, 9.405, 6.472], [3.297, 10.441, 4.28], [7.072, 1.749, 2.116], [0.197, 3.324, 5.358], [6.17, 4.201, 0.861], [1.151, 7.104, 3.02], [6.16, 6.199, 8.107], [10.284, 9.215, 7.56], [8.759, 6.724, 3.397], [3.923, 8.231, 7.966], [2.747, 8.581, 1.785], [1.433, 6.762, 7.96], [10.092, 3.291, 9.742], [3.884, 7.253, 4.604], [0.642, 6.023, 5.646], [0.084, 8.634, 1.168], [5.148, 1.886, 5.998], [8.775, 7.088, 7.057], [3.774, 5.538, 9.333], [8.09, 4.765, 9.159], [7.612, 2.158, 10.181], [2.705, 0.523, 1.646], [4.639, 1.782, 3.283], [4.951, 4.08, 4.41], [3.465, 9.724, 10.089], [9.517, 4.618, 7.292], [7.268, 5.548, 5.342], [8.497, 3.752, 1.6], [8.511, 7.766, 9.472], [9.878, 0.627, 5.932], [9.904, 0.757, 0.539], [5.04, 9.606, 5.658], [7.658, 2.526, 4.932]], "Si": [[9.115, 3.587, 8.521], [6.143, 5.739, 1.432], [7.258, 2.96, 0.942], [7.313, 6.553, 4.087], [6.624, 9.359, 5.27], [1.369, 7.774, 1.567], [3.566, 9.778, 1.101], [1.811, 2.171, 8.275], [9.994, 4.355, 1.539], [2.276, 0.586, 3.215], [4.602, 9.346, 8.937]], "Ti": [[10.446, 6.476, 4.024], [3.798, 5.515, 4.935], [3.281, 5.546, 0.499], [7.623, 5.699, 7.228], [10.131, 10.004, 4.537], [0.601, 7.815, 6.735]]}}, "run_times": ["melt and quench on the learned potential PET-MAD-S 1.6 (with VASP's single points, to correct its pressure), 6 runs (101 atoms): 6,722 to 8,870 s each on 4 vCPUs (AMD EPYC).", "r²SCAN+rVV10 relaxation in VASP, 6 runs (101 atoms): 322 to 899 s each on 16 vCPUs (AMD EPYC, Intel Xeon).", "r²SCAN response to a field in VASP, 4 runs (101 atoms): 637 to 1,458 s each on 16 vCPUs (AMD EPYC, Intel Xeon).", "r²SCAN+rVV10 force constants in VASP, 4 runs (101 atoms): 481 to 877 s each on 16 vCPUs (AMD EPYC, Intel Xeon).", "r²SCAN+rVV10 elastic constants in VASP, 5 runs (101 atoms): 694 to 1,197 s each on 16 vCPUs (AMD EPYC, Intel Xeon).", "HSE06 levels in VASP, 4 runs (101 atoms): 113 to 153 s each on 16 vCPUs (AMD EPYC, Intel Xeon).", "r²SCAN optical spectrum in VASP, 4 runs (101 atoms): 529 to 898 s each on 16 vCPUs (AMD EPYC).", "r²SCAN+rVV10 elastic constants in VASP, with no result: 1,127 s on 16 vCPUs (AMD EPYC)."]}